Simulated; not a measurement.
{"formula": "K2YNpS4", "space_group": "P2/m", "property": "magnetic ground state among collinear orders", "method": {"name": "r²SCAN+rVV10", "program": "dft", "known_error": "On compounds of Ce, Yb and the actinides in our tests, it told rightly whether a magnet has a net moment or is an antiferromagnet in 29 of 41, and gave moments to 30 of 43 that have no magnetic order."}, "notes": ["The moments are spins alone, and a site's is that within a sphere whose radius is about 0.4 of its atom's shortest bond.", "A partly filled 5f shell has several states in r²SCAN, and a calculation can end in one that is up to 0.1 eV per atom above the lowest, with another gap and another ranking of the magnetic orders.", "The moments on neptunium are the spins alone, without the orbital moment, which opposes the spin and is usually as large or larger. The real moments on neptunium, and their order, may be quite different, or they may vanish.", "r²SCAN puts the filled 5f levels of neptunium too high and the empty ones too low, so the real gap may be much wider than r²SCAN's."], "caution": "Some of these results are doubtful; see the notes after them.", "structure": {"cell": {"a": 7.087, "b": 4.087, "c": 7.628, "beta": 107.99}, "sites": [["K", "1a", 0, 0, 0], ["K", "1e", 0.5, 0.5, 0], ["Y", "1f", 0, 0.5, 0.5], ["Np", "1g", 0.5, 0, 0.5], ["S", "2m", 0.2295, 0, 0.7051], ["S", "2n", 0.2585, 0.5, 0.2934]], "relaxed_in": "r²SCAN+rVV10", "starting_structure": "a calculated one from the Alexandria database"}, "values": {"magnetic_order": "antiferromagnetic", "kind_of_order_is_decided_in_this_method": true, "net_moment_μB_per_formula_unit": 0.0, "site_moments_μB": {"Np": [3.62, -3.62]}, "list_of_orders": [{"order": "the ground state's order (spins opposed in none of the Np–Np pairs at 4.09 Å, all at 7.09 Å and none at 7.63 Å)", "energy_meV_per_magnetic_atom": -1.8}, {"order": "spins opposed in none of the Np–Np pairs at 4.09 Å, all at 7.09 Å and all at 7.63 Å", "energy_meV_per_magnetic_atom": -1.6}, {"order": "parallel spins", "energy_meV_per_magnetic_atom": 0}, {"order": "spins opposed in none of the Np–Np pairs at 4.09 Å, none at 7.09 Å and all at 7.63 Å", "energy_meV_per_magnetic_atom": 0.0}, {"order": "spins opposed in all of the Np–Np pairs at 4.09 Å, none at 7.09 Å and none at 7.63 Å", "energy_meV_per_magnetic_atom": 7.0}]}, "ground_state": {"method": "r²SCAN+rVV10", "program": "dft", "energy_above_hull_meV_per_atom": null}, "notes_on_the_results": {"notes": ["By their coarse meshes of k-points, the list's energies can be several meV off.", "Spins are parallel out to 4.09 Å, and opposed in all of the Np–Np pairs at 7.09 Å and in none at 7.63 Å. The spins form alternating (100) layers, 6.7 Å apart.", "This is the lowest state found from nine collinear starts. The list's distances and energies, per Np, are from rougher runs with fewer k-points, on the structure relaxed from parallel spins. With the full k-points, and relaxed only where that promised a gain, this state lies 1.7 meV per Np below parallel spins. Relaxing this order promised next to no gain, so its structure is the one to which the parallel start relaxed. The list leaves out further states.", "The gap can differ in other magnetic orders that lie close in energy.", "The f electrons can settle in several states here, and a plain start needn't reach the lowest. So after a first relaxation and search of the magnetic orders, the DFT code searched for it, on coarse settings and with no symmetry imposed. The r²SCAN+rVV10 structure and order were then found again, starting from that search's orbitals. A lower state may still exist, as in a larger cell. The starts and orders that this record tells of are the second search's. Each search of the orbitals was also tried with a negligible U, of 10⁻⁶ eV, which can change where it ends. The crystal isn't compared with competing phases, since their orbitals weren't searched in that way. The ground state wasn't run with spin–orbit coupling."]}}